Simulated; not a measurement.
{"material": "amorphous Hf₆₁La₃₁Zr₈ oxide", "nominal_atomic_percent": {"Hf": 21.44, "La": 10.9, "O": 64.85, "Zr": 2.81}, "how_its_cells_were_made": "The learned potential PET-MAD-S 1.6 cooled 6 melts of about 99 atoms (starting temperature 4200 to 4500 K) at 97 to 280 K/ps, with its pressure corrected to DFT's, to 45% of their starting temperature, and then to 300 K in a few ps. VASP, in r²SCAN+rVV10 without spin, then relaxed each glass's atoms and volume at 0 K. Springs kept the hot anions from pairing. So fast a quench leaves more disorder than a real glass has, and the composition may really crystallise or unmix.", "cell": "Number 6 of 6. One cell's values scatter about the glass's.", "atoms_in_the_cell": {"Hf": 21, "La": 10, "O": 63, "Zr": 3}, "structure": {"method": "A learned potential's quench, last relaxed in r²SCAN+rVV10 by our DFT code.", "cubic_cell_side_angstrom": 10.959, "positions_angstrom": {"Hf": [[4.86, 0.64, 4.67], [10.84, 3.28, 3.42], [3.5, 4.23, 8.66], [5.6, 3.85, 5.25], [5.16, 6.55, 2.72], [3.24, 3.79, 2.76], [7.84, 9.83, 8.06], [9.07, 8.22, 10.77], [6.75, 10.26, 2.46], [0.63, 2.84, 0.01], [7.25, 2.47, 2.91], [2.45, 9.01, 3.47], [7.63, 8.38, 5.11], [8.08, 5.57, 2.5], [6.15, 4.04, 0.12], [10.16, 8.78, 3.01], [9.14, 4.03, 9.0], [0.61, 6.15, 8.72], [1.51, 0.72, 2.59], [5.83, 9.04, 10.58], [3.74, 6.71, 10.86]], "La": [[6.41, 6.31, 7.94], [0.62, 6.12, 1.37], [5.71, 1.62, 8.33], [1.44, 9.46, 10.53], [4.14, 9.14, 7.37], [2.64, 6.37, 5.51], [0.39, 9.46, 6.41], [9.22, 1.66, 6.1], [9.71, 5.62, 5.78], [9.01, 0.62, 0.1]], "O": [[4.73, 0.3, 6.61], [1.91, 10.04, 8.2], [0.96, 7.62, 3.2], [5.05, 7.78, 1.08], [3.57, 5.46, 1.62], [8.0, 3.73, 1.48], [6.57, 8.65, 6.9], [0.7, 7.18, 7.01], [1.32, 1.94, 4.12], [3.95, 2.68, 4.69], [3.14, 10.93, 3.91], [9.08, 2.4, 3.87], [9.64, 7.78, 4.76], [2.91, 1.96, 1.69], [9.97, 5.1, 3.23], [0.87, 0.85, 10.32], [8.59, 3.53, 7.18], [10.82, 3.49, 5.51], [3.26, 2.42, 7.5], [4.5, 5.12, 4.1], [7.4, 7.93, 9.56], [9.38, 9.75, 9.4], [0.81, 1.37, 6.93], [10.86, 4.71, 10.24], [2.16, 7.59, 0.65], [9.69, 5.75, 8.14], [5.29, 4.1, 7.2], [3.73, 0.62, 9.83], [6.01, 9.87, 4.35], [4.26, 6.77, 7.03], [7.91, 0.85, 7.95], [2.39, 8.81, 5.53], [8.36, 9.48, 3.44], [10.89, 1.75, 1.76], [2.02, 3.08, 9.6], [4.97, 5.43, 9.8], [9.27, 7.06, 1.54], [2.22, 10.05, 1.69], [7.59, 9.38, 0.73], [9.81, 2.45, 10.0], [5.21, 3.28, 1.86], [4.17, 8.28, 9.62], [6.52, 2.06, 5.03], [6.95, 7.14, 3.45], [8.05, 0.76, 2.14], [0.44, 10.17, 3.8], [7.44, 4.6, 9.63], [2.42, 5.77, 9.57], [6.45, 5.7, 1.3], [3.91, 7.74, 3.67], [7.13, 4.39, 3.94], [10.29, 9.47, 1.02], [1.93, 4.65, 7.18], [7.6, 6.45, 5.96], [1.23, 3.92, 1.75], [5.66, 1.05, 2.78], [8.89, 9.82, 6.31], [4.59, 3.06, 10.05], [6.06, 10.27, 9.02], [6.58, 1.89, 10.87], [5.26, 10.43, 0.93], [1.9, 4.43, 4.21], [10.89, 7.49, 10.04]], "Zr": [[2.1, 1.12, 8.66], [4.66, 1.4, 0.62], [1.85, 2.91, 5.93]]}}, "density": {"method": "The volume that VASP's r²SCAN+rVV10 gave after the learned potential's quench.", "known_error": "It was 4% from the measured density (root mean square) in 45 oxide glasses and dense films.", "g_per_cm3": 8.1}, "thermal_conductivity": {"method": "Calculated by the harmonic theory of Allen and Feldman, in r²SCAN+rVV10 without spin, by our plane-wave PAW DFT code. That relaxed the cell's atoms again at its volume, to 0.003 eV/Å, and found its force constants by perturbation theory, at 500 eV and Γ. They were interpolated to 4×4×4 wavevectors, with the long-ranged forces of the Born charges. A mode's diffusivity sums its couplings to the others by the heat flux, and we gave that sum's delta function a Gaussian's standard deviation of 1 meV, which is four spacings of the lower half of the modes. The modes have Bose–Einstein statistics, and the structure is frozen at every temperature. Anharmonicity, the long free paths of sound waves, any electrons' heat and a film's interfaces are left out.", "known_error": "It usually reads low, and it failed its check on films. For about 55 bulk oxide glasses at room temperature, it gave a median 0.8 of the measured value, and 0.65 to 1.1 for eight in ten. About a quarter of those were measured as diffusivities, which we multiplied by our own heat capacities. For 19 oxide and nitride films the median was 0.8 too, but that range was 0.5 to 1.6, and it predicted the changes between one laboratory's films no better than assuming none. In–Zn and In–Ga–Zn oxides read 0.45 to 0.75, and no oxide of Hf or Zr could be checked. Other temperatures are nearly unchecked, and the cold values can be much lower still, as Si₃N₄'s was at 100 K.", "at_300_k_w_per_m_k": 0.767, "along_x_y_and_z_at_300_k_w_per_m_k": [0.717, 0.808, 0.775], "by_temperature_w_per_m_k": {"100 K": 0.4, "150 K": 0.541, "200 K": 0.644, "250 K": 0.717, "300 K": 0.767, "400 K": 0.828, "500 K": 0.861, "600 K": 0.881}}, "dielectric_response": {"method": "Perturbation theory in r²SCAN+rVV10 by our DFT code, on a shifted 2×2×2 mesh, with the ions' part from the harmonic modes at Γ. One soft mode can dominate that part in a cell.", "known_error": "These weren't themselves checked against measurements. In 356 oxide cells both constants were a median 2% above those of a method in VASP, whose static constant erred by about 25% against measured oxides. That one was 1.6 to 1.8 times too high for five of nine films with much La or Zr, and only 0.4 to 0.6 of the four highest measured constants, those of Nb₂O₅, SrTa₂O₆, LaLuO₃ and a bismuth borate.", "electronic_dielectric_constant": 4.32, "static_dielectric_constant": 22.8, "mean_born_charges_e": {"Hf": 4.89, "La": 4.25, "O": -2.54, "Zr": 4.93}}, "notes_on_the_results": {"remarks": ["1 of the 6 melts showed Bragg peaks at first, and ended amorphous only when cooled again, faster."]}, "run_times": ["r²SCAN+rVV10 relaxation, perturbation theory with a field and Allen–Feldman sums in our DFT code (97 atoms): 662 s on 16 vCPUs (AMD EPYC)."]}